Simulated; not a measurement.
{"formula": "Na2ScInO4", "space_group": "P2/m", "property": "relaxed structure and formation energy", "method": {"name": "r²SCAN", "program": "dft", "known_error": "On oxides and halides in our tests, it missed measured formation enthalpies by 0.07 eV per atom and volumes by 1% on average. Its competing phases and elements may have used any of our builds. Put on one zero, their energies agreed within 0.13 meV per atom in nine of ten, but about one magnetic run in fifty ended in another state."}, "notes": ["A learned potential took the relaxation's first steps, and DFT finished it. No distortion of lower symmetry was looked for, except any that an order of spins or orbitals brings, so the crystal may be unstable against one.", "The hull is built from a list of measured and predicted phases of these elements, in the same method. Most of those were relaxed by a learned potential and then loosely by DFT, which in a few left the potential's cell as it was.", "In our tests the cohesive energies of 22 transition metals missed by 0.4 eV per atom on average, and a compound carries its elements' errors in proportion.", "A label such as Na1 counts that element's sites, in the structure's order.", "The formation energy is relative to bcc Na, hcp Sc (ferromagnetic in r²SCAN, unlike the real metal; the moments lower that metal by about 40 meV per Sc atom), tetragonal In and O₂ molecules.", "Our list of phases has no other structure of this formula, so none was compared.", "The gap in r²SCAN is typically 20 to 30% too narrow, by our tests."], "values": {"formation_energy_eV_per_atom": -2.475, "energy_above_hull_meV_per_atom": 22, "cohesive_energy_eV_per_atom": 4.97, "band_gap_eV": 3.59, "gap_is_direct": false, "least_direct_gap_eV": 3.71, "density_g_per_cm3": 4.66, "volume_Å3_per_atom": 12.02, "magnetic_order": "none", "dimensions_of_bonding": 3, "is_polar": false, "nearest_neighbours_Å": {"Sc–O": 2.14, "In–O": 2.19, "Na–O": 2.4}, "neighbours": {"Na1": "6 O at 2.40 Å [NaO₆ octahedron, angles 81 to 99°]", "Na2": "6 O at 2.45 Å [NaO₆ octahedron, angles 81 to 99°]", "Sc": "6 O (4 at 2.14 and 2 at 2.15 Å) [ScO₆ octahedron, angles 84 to 96°]", "In": "6 O (4 at 2.19 and 2 at 2.21 Å) [InO₆ octahedron, angles 84 to 96°]", "O1": "2 Sc at 2.14 Å, 1 In at 2.21 Å and 3 Na (1 at 2.40 and 2 at 2.45 Å)", "O2": "1 Sc at 2.15 Å, 2 In at 2.19 Å and 3 Na (2 at 2.40 and 1 at 2.45 Å)"}, "shortest_distances_of_other_pairs_Å": {"Na–Na": 3.2, "Sc–Sc": 3.2, "In–In": 3.2, "Sc–In": 3.2, "Na–Sc": 3.28, "Na–In": 3.28}, "lowest_mixture_of_other_formulas": [{"formula": "NaInO2", "space_group": "R-3m", "share_of_atoms": 0.5, "formation_energy_eV_per_atom": -1.88, "structure_is_from": "the Materials Project"}, {"formula": "NaScO2", "space_group": "R-3m", "share_of_atoms": 0.5, "formation_energy_eV_per_atom": -3.114, "structure_is_from": "the Materials Project"}], "energy_above_that_mixture_meV_per_atom": 22}, "structure": {"cell": {"a": 5.537, "b": 3.196, "c": 5.748, "beta": 108.99}, "sites": [["Na", "1a", 0, 0, 0], ["Na", "1e", 0.5, 0.5, 0], ["Sc", "1f", 0, 0.5, 0.5], ["In", "1g", 0.5, 0, 0.5], ["O", "2m", 0.227, 0, 0.7083], ["O", "2n", 0.2565, 0.5, 0.2878]], "relaxed_in": "r²SCAN", "before_relaxation": {"source": "a calculated one from the Alexandria database", "space_group": "P2/m", "cell": {"a": 5.608, "b": 3.225, "c": 5.844, "beta": 108.92}, "sites": [["Na", "1a", 0, 0, 0], ["Na", "1e", 0.5, 0.5, 0], ["Sc", "1f", 0, 0.5, 0.5], ["In", "1g", 0.5, 0, 0.5], ["O", "2m", 0.2253, 0, 0.7072], ["O", "2n", 0.2558, 0.5, 0.2882]]}}, "notes_on_the_results": {"notes": ["Through its 6 O, Na1 shares edges with 6 Na, 4 Sc and 2 In, and corners with 6 In. Through its 6 O, Na2 shares edges with 6 Na, 2 Sc and 4 In, and corners with 6 Sc. Through its 6 O, Sc shares edges with 6 Na, 2 Sc and 4 In, and corners with 6 Na. Through its 6 O, In shares edges with 6 Na, 4 Sc and 2 In, and corners with 6 Na.", "No moments survive from a start with parallel spins.", "The band gap is indirect, from the zone-boundary point k = (0.5, 0, 0) to Γ. The least direct gap lies at Γ. Here k is in the reciprocal axes of the conventional cell."]}, "run_times": {"relaxation_and_ground_state": ["The learned potential PET-MAD, first guess at the structure, which DFT may not use (8 atoms): 9 s on 4 vCPUs (AMD EPYC).", "r²SCAN single point, 2 runs (8 atoms): 12 s (96 k-points, spin-polarised) and 16 s (384 k-points) on 4 vCPUs (Intel Xeon).", "r²SCAN relaxation (8 atoms, 96 k-points, 5 steps): 12 s on 4 vCPUs (Intel Xeon).", "r²SCAN single point with band energies, 2 runs (8 atoms, 96 k-points): 8 s (bands at 10 k-points) and 13 s (bands at 185 k-points) on 4 vCPUs (Intel Xeon).", "Together these used 4.7 vCPU-minutes."]}}